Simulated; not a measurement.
{"formula": "Cm2SiAt2", "space_group": "P-3m1", "property": "optical response and colour of a metal", "method": {"name": "r²SCAN+rVV10", "program": "dft", "known_error": "In our tests on 21 metals, its reflectance near 633 nm missed the measured one by 4 percentage points in the median, but by 19 to 28 in copper, TiN and AuAl₂, and in an earlier test by 38 in VN."}, "notes": ["The spectrum is that of independent particles, without local fields or spin–orbit coupling. The free electrons' damping isn't calculated, but taken as 0.1 eV. The transitions between bands are smeared by 0.1 eV, and their lifetimes, which would smooth peaks and dips, are left out.", "A reflectance is a flat surface's at normal incidence, and the colour is that of its mirror reflection in daylight. They and ε are means over polarisations. The film is free-standing and has that mean ε, and the sunlight is AM1.5G. The sphere is far smaller than the wavelength, and a value for a range is a mean over photon energy. The dip is the lowest clear local minimum from 390 to 750 nm, and its place is only rough.", "These are the figures of the magnetic order that is given, and can change much with that order. The plasma energy and colour can be far off if the moments are false. Correlation, which makes the electrons of a narrow f band heavier, is left out, so the real plasma energies are probably lower. Local fields would change ε most for light polarised perpendicular to its layers. r²SCAN+rVV10 misplaces the f levels of Cm, so the transitions from or to them are unreliable.", "The remaining notes are on the crystal's structure and ground state.", "Nearly all the compounds of At and Cm from which the hull is built are copies of like elements' compounds, so a missing competing phase is likelier than usual.", "Spin–orbit coupling, left out unless a result names it, is strong in At. In our r²SCAN tests it raised four astatides' formation energies by 0.2 eV per At atom, lowered KAtF₄'s by as much, and narrowed the astatides' gaps by up to 0.9 eV."], "caution": "Some of these results are doubtful; see the notes after them.", "values": {"unscreened_plasma_energy_of_free_electrons_eV": null, "polarisation_of_plasmon_and_onset": "none, as they are those of the mean ε", "lowest_plasmon_eV": null, "interband_onset_eV": null, "reflectance_percent": {"450 nm": 23, "550 nm": 25, "633 nm": 23, "650 nm": 23}, "permittivity_at_633_nm": {"ε1": 6.6, "ε2": 3.6}, "dip_in_reflectance": {"wavelength_nm": 460, "reflectance_percent": 23}, "interband_ε2": {"0.5 eV": 7.8, "0.75 eV": 4.9, "1 eV": 5.2, "1.25 eV": 7.3, "1.5 eV": 5.4, "2 eV": 3.6, "3 eV": 4.6, "5 eV": 8.9}, "colour_CIELAB": {"L*": 57, "a*": -3, "b*": 2, "C*": 4}, "sunlight_absorbed_by_an_opaque_piece_percent": 72, "daylight_through_a_10_nm_film_percent": 58, "width_of_hyperbolic_range_eV": 0.0, "absorption_of_a_small_sphere_in_water_um2_per_um3": {"400 to 700 nm": 10, "700 to 1350 nm": 6.6}, "mean_interband_ε2_from_800_to_2500_nm": 5.9}, "structure": {"cell": {"a": 4.295, "c": 10.973}, "sites": [["Cm", "2d", "1/3", "2/3", 0.1438], ["Si", "1a", 0, 0, 0], ["At", "2d", "1/3", "2/3", 0.6598]], "relaxed_in": "r²SCAN+rVV10", "starting_structure": "a guess, made by putting other elements into another crystal's structure, with its cell estimated from like compounds, by learned potentials and a fit to DFT's volumes"}, "ground_state": {"method": "r²SCAN+rVV10", "program": "dft", "energy_above_hull_meV_per_atom": 0, "magnetic_order": "ferromagnetic", "kind_of_order_is_decided_in_this_method": false}, "notes_on_the_results": {"notes": ["In this method it is a semimetal, whose few free carriers depend on how the Fermi level is smeared. Their plasma energy comes out about 1.4 eV (1.7 across c and 0.3 along c), which is too rough to count as a value, and the plasmon gets none either.", "Up to 8 eV, the mean ε₂ of the transitions between bands has local peaks of 7.5 at 1.2 eV, 5.9 at 2.5 eV and 9.7 at 5.2 eV. It is already over 1 at 0.3 eV, the lowest energy that is looked at, so no onset is given.", "At 633 nm, by axis, ε is 4.3 + 3.5i across c and 11 + 3.9i along c. Depending on the polarisation, it reflects 19% across c and 31% along c, a contrast of 12 points.", "Between 0.5 and 5 eV, a small sphere of it in water absorbs with its most prominent peak at 2.60 eV, where its cross-section for each volume is 14 μm² per μm³ and ε is 5.8 + 7.7i for the polarisation that absorbs most. By 5 eV that cross-section has risen further, to 30. The sphere's plasmon needs ε₁ near −3.5 and a small ε₂.", "From 0.3 eV, the lowest energy that is looked at, to 0.57 eV, ε₁ is negative for one polarisation and positive for another. But to count as hyperbolic it has to be larger in size than ε₂ in both, and no such range is 0.05 eV wide. Within that stretch it comes nearest at 0.30 eV, where ε is −12 + 27i across c and 9.0 + 0.28i along c.", "The remaining notes are on the crystal's structure and ground state.", "The magnetic order is undecided, since the lowest states are too close to rank with confidence.", "r²SCAN+rVV10 can choose the wrong magnetic order in a metal."]}, "run_times": {"this_property": ["r²SCAN+rVV10 single point with independent-particle optics (5 atoms, 576 k-points, 71 empty bands, k·p interpolation between the k-points, spin-polarised): 9.8 min on 16 vCPUs (AMD EPYC)."]}}